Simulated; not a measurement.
{"formula": "CuPtRhS4", "space_group": "Imma", "property": "phonon spectrum", "method": {"name": "harmonic phonons by finite displacements in r²SCAN", "program": "The DFT code for the forces and phonopy 4.13 for the interpolation, with our own scripts for the force constants and sums", "known_error": "In our tests of r²SCAN on insulators without moments, the highest optical frequency at Γ, without any longitudinal shift, was typically 1.3% from the measured one (91 crystals) and the entropy at 298 K 1.2% (62), with nine in ten within about 6 and 4%, but one soft polar mode was 30% too low."}, "notes": ["The force constants are from frozen waves at 5 distinct wavevectors, on a superlattice that is at least 13 Å across.", "The LO–TO splitting is from Born charges and ε∞ found by perturbation theory with r²SCAN.", "The sums over the modes are given whether or not the crystal survives to each temperature, and leave out anharmonicity and thermal expansion.", "An instability between the calculated wavevectors could be missed, as could a weak one to a uniform strain.", "The Debye temperature is that of a Debye spectrum with the same mean frequency, and can lie far from the usual one, which rests on the sound waves.", "The dispersion's lines are in the reciprocal axes of the conventional cell, and run from Γ up to the wave that doubles the primitive cell. A point with * is interpolated, which is least sure for the lowest branches, and can make a real mode imaginary. At ζ = 0 the longitudinal modes have their shift for that direction.", "Wavevectors q are in the reciprocal axes of the conventional cell.", "The values leave out spin–orbit coupling.", "The remaining notes are on the crystal's structure and ground state.", "r²SCAN puts Cu's and Ag's filled d levels too high, so such a compound's gap is typically 0.6 to 1.1 eV too narrow, and can close."], "structure": {"cell": {"a": 6.953, "b": 7.032, "c": 9.889}, "sites": [["Cu", "4e", 0, 0.25, 0.6298], ["Pt", "4a", 0, 0, 0], ["Rh", "4c", 0.25, 0.25, 0.25], ["S", "8h", 0, 0.021, 0.2415], ["S", "8i", 0.2326, 0.25, 0.0107]], "relaxed_in": "r²SCAN", "starting_structure": "a calculated one from the Alexandria database"}, "values": {"has_imaginary_modes": false, "highest_frequency_cm-1": 389, "optical_frequencies_at_gamma_cm-1": [108, 113, 114, 117, 117, 122, 124, 126, 129, 173, 189, 198, 200, 204, 253, 281, 282, 284, 289, 292, 296, 302, 311, 318, 319, 321, 325, 338, 338, 342, 345, 351, 358, 360, 362, 364, 369, 378, 389], "frequencies_at_zone_boundary_cm-1": {"q = (1/2, 0, 1/2)": [65, 66, 98, 102, 108, 110, 114, 116, 119, 122, 139, 155, 165, 165, 176, 184, 188, 221, 286, 290, 294, 298, 299, 304, 313, 314, 322, 326, 327, 327, 329, 331, 339, 341, 351, 353, 356, 356, 360, 362, 374, 384], "q = (0, 1/2, 1/2)": [69, 71, 90, 92, 108, 116, 118, 124, 125, 128, 129, 140, 147, 163, 180, 194, 195, 240, 294, 295, 295, 297, 301, 303, 304, 311, 321, 324, 324, 328, 329, 336, 336, 343, 347, 348, 351, 354, 360, 360, 374, 389], "q = (0, 0, 1)": [81, 89, 93, 104, 111, 113, 119, 125, 126, 134, 135, 138, 159, 161, 170, 178, 179, 232, 292, 292, 301, 301, 308, 310, 311, 312, 318, 319, 324, 326, 330, 332, 333, 342, 344, 345, 349, 353, 360, 362, 375, 375], "q = (1/2, 1/2, 0)": [86, 86, 95, 95, 111, 111, 122, 122, 133, 133, 138, 138, 163, 163, 167, 167, 209, 209, 297, 297, 301, 301, 308, 308, 311, 311, 317, 317, 321, 321, 333, 333, 338, 338, 346, 346, 355, 355, 357, 357, 376, 376]}, "dispersion_cm-1": {"(ζ, 0, 0)": {"ζ = 0": [0, 0, 0, 108, 113, 114, 117, 117, 122, 124, 126, 129, 173, 189, 198, 200, 204, 253, 281, 282, 284, 289, 292, 296, 302, 311, 318, 319, 321, 325, 338, 338, 342, 345, 351, 359, 359, 362, 364, 369, 378, 389], "ζ = 1/2*": [62, 63, 97, 104, 107, 110, 114, 120, 123, 125, 127, 155, 160, 173, 175, 181, 196, 215, 290, 291, 292, 293, 300, 302, 314, 316, 320, 323, 324, 325, 327, 332, 346, 347, 347, 348, 352, 357, 359, 365, 376, 380], "ζ = 1": [81, 89, 93, 104, 111, 113, 119, 125, 126, 134, 135, 138, 159, 161, 170, 178, 179, 232, 292, 292, 301, 301, 308, 310, 311, 312, 318, 319, 324, 326, 330, 332, 333, 342, 344, 345, 349, 353, 360, 362, 375, 375]}, "(0, ζ, 0)": {"ζ = 0": [0, 0, 0, 108, 113, 114, 117, 117, 122, 124, 127, 129, 173, 189, 198, 200, 204, 253, 281, 282, 284, 289, 292, 296, 302, 311, 317, 319, 321, 325, 338, 340, 342, 345, 351, 358, 359, 364, 364, 369, 378, 389], "ζ = 1/2*": [63, 67, 91, 108, 112, 113, 117, 118, 123, 126, 126, 138, 139, 176, 186, 188, 192, 239, 290, 295, 295, 302, 302, 304, 307, 310, 311, 320, 324, 325, 332, 335, 338, 344, 348, 348, 348, 354, 357, 364, 381, 383], "ζ = 1": [81, 89, 93, 104, 111, 113, 119, 125, 126, 134, 135, 138, 159, 161, 170, 178, 179, 232, 292, 292, 301, 301, 308, 310, 311, 312, 318, 319, 324, 326, 330, 332, 333, 342, 344, 345, 349, 353, 360, 362, 375, 375]}, "(0, 0, ζ)": {"ζ = 0": [0, 0, 0, 108, 113, 114, 117, 117, 122, 124, 126, 129, 173, 189, 198, 200, 204, 253, 281, 282, 284, 289, 292, 296, 302, 311, 317, 319, 321, 325, 338, 338, 342, 346, 352, 358, 359, 362, 364, 369, 380, 389], "ζ = 1/2*": [47, 52, 82, 108, 111, 115, 117, 123, 123, 125, 126, 129, 172, 177, 186, 190, 192, 243, 284, 292, 292, 294, 297, 302, 308, 315, 316, 321, 325, 330, 334, 335, 337, 343, 350, 351, 353, 358, 363, 366, 379, 384], "ζ = 1": [81, 89, 93, 104, 111, 113, 119, 125, 126, 134, 135, 138, 159, 161, 170, 178, 179, 232, 292, 292, 301, 301, 308, 310, 311, 312, 318, 319, 324, 326, 330, 332, 333, 342, 344, 345, 349, 353, 360, 362, 375, 375]}}, "density_of_states": {"bin_width_cm-1": 20, "percent_of_modes": [0, 0, 1, 2, 4, 10, 10, 2, 5, 5, 1, 1, 0, 0, 10, 12, 14, 13, 7, 2]}, "mean_frequency_cm-1": 246, "mean_frequency_by_element_cm-1": {"Cu": 125, "Pt": 153, "Rh": 204, "S": 311}, "debye_temperature_of_the_mean_frequency_K": 473, "widest_gap_cm-1": 28, "branch_groups": [{"branches": 18, "range_cm-1": [0, 253], "kinetic_energy_percent": {"Cu": 32, "Pt": 29, "Rh": 25, "S": 13}}, {"branches": 24, "range_cm-1": [281, 389], "kinetic_energy_percent": {"S": 90}}], "zero_point_energy_meV_per_atom": 45.8, "vibrational_free_energy_meV_per_atom": {"50 K": 46, "100 K": 43, "200 K": 31, "298 K": 9, "600 K": -97, "1000 K": -297}, "vibrational_entropy_J_per_K_mol_atoms": {"50 K": 1.8, "100 K": 6.6, "200 K": 17.0, "298 K": 25.2, "600 K": 41.5, "1000 K": 53.9}, "isochoric_heat_capacity_J_per_K_mol_atoms": {"50 K": 4.0, "100 K": 10.7, "200 K": 18.9, "298 K": 21.9, "600 K": 24.1, "1000 K": 24.6}, "isochoric_specific_heat_at_298_K_J_per_g_K": 0.313, "mean_on_site_force_constant_N_per_m": {"Cu": 66, "Pt": 338, "Rh": 292, "S": 191}, "rms_displacement_along_one_axis_at_298_K_Å": {"Cu": 0.098, "Pt": 0.06, "Rh": 0.062, "S": 0.071}, "rms_displacement_along_one_axis_at_0_K_Å": {"Cu": 0.048, "Pt": 0.027, "Rh": 0.031, "S": 0.044}, "rms_displacement_by_axis_at_298_K_Å": {"Cu": {"a": 0.104, "b": 0.091, "c": 0.097}, "Pt": {"a": 0.062, "b": 0.057, "c": 0.061}, "Rh": {"a": 0.06, "b": 0.062, "c": 0.063}, "S": {"a": 0.071, "b": 0.07, "c": 0.072}}}, "ground_state": {"method": "r²SCAN", "program": "dft", "energy_above_hull_meV_per_atom": 0, "magnetic_order": "none"}, "notes_on_the_results": {"notes": ["The optical frequencies at Γ are without the shift of the longitudinal modes, which takes none above the highest.", "The zone's boundary is listed only where a wave doubles the cell. The softest mode there has 54% of its kinetic energy on Pt, 23% on S, 13% on Rh and 10% on Cu."]}, "run_times": {"this_property": ["r²SCAN single point (14 atoms, 6×6×6 k-mesh): 21 s on 4 vCPUs (AMD EPYC).", "r²SCAN single point, 64 runs: from 14 s (14 atoms, 6×6×6 k-mesh) to 49 s (28 atoms, 108 k-points) on 16 vCPUs (AMD EPYC), summing to 39 min.", "r²SCAN DFPT permittivity and Born charges with their ground state (14 atoms, 192 k-points, further k-points of its own for the field's response): 62 s on 16 vCPUs (AMD EPYC).", "phonopy, phonon spectrum and thermal properties from given force constants (14 atoms): 4 s on 4 vCPUs (AMD EPYC).", "phonopy, phonon density of states from given force constants (14 atoms): 3 s on 4 vCPUs (AMD EPYC).", "phonopy, phonon dispersion from given force constants (14 atoms): 2 s on 4 vCPUs (AMD EPYC).", "Together these used 11 vCPU-hours."]}}